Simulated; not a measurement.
{"defect": "In in place of Si", "place": "1.6 Å into the amorphous SiO₂ from interface 1, amorphous InGaZnO₄ under amorphous SiO₂", "stack": "amorphous SiO₂ on amorphous InGaZnO₄ (model 2)", "series": ["In on the Si site of amorphous SiO₂ in a stack of amorphous SiO₂ on amorphous InGaZnO₄ (model 2), by its depth at interface 1, amorphous InGaZnO₄ under amorphous SiO₂"], "model": "The clean cell has 245 atoms and is 11.0 × 11.0 Å in the plane. It repeats 14 Å of amorphous InGaZnO₄ and 13 Å of amorphous SiO₂, with no vacuum. The periodic stack has 14 Å of amorphous InGaZnO₄ and 13 Å of amorphous SiO₂, with two abrupt interfaces and no hydrogen. Both glasses were melted and quenched together, with walls to keep their cations from mixing, on the learned potential NEP89, and then annealed on the learned potential PET-MAD, while a restraint kept the layers from polarising along the normal. This one was chosen from 8 that r²SCAN relaxed, by their energies, gaps, built-in fields and odd coordinations. r²SCAN aged it by keeping whichever of 280 local disturbances lowered it, and relaxed its atoms and its period at a fixed area. It is one model of many possible local structures.", "method": "Plane-wave PAW DFT in our DFT code, with waves that fade out about a cutoff of 510 eV and end at 561, the one k-point (¼, ¼, ¼) and 0.01 eV of Gaussian smearing. The meta-GGA r²SCAN and the screened hybrid HSE06 each relaxed all the atoms, at a fixed lattice. The learned potential PET-MAD, which knows no charge, relaxed 46 starts near this site and proposed 12 forms. Rough neutral single points, and then the relaxed states' orbitals, suggested which charges could be stable with the Fermi level between about -1.4 and 4.2 eV on HSE06's scale below. No charge past ±4 was tried, nor past ±2 in a cell that differs from the clean one only by an O atom or an added H. r²SCAN relaxed the likeliest forms, and some that were built by rule, with the charge 0 or −1. In each charge that it held, it also relaxed any new form among the lowest two that another learned potential found from those forms and 32 or more distortions. That search had two rounds, whose starts and forms are counted together, repeats included. The second had more and other distortions, and handed up to twice as many forms to r²SCAN. HSE06 relaxed the lowest of them and further starts, with the charge 0 or −1. Each charge's lowest state was then solved again, in every functional, with a free spin and a search for lower electronic states. A charge counts only if it stays at the defect. Its periodic images are removed by this study's own solution of Komsa and Pasquarello's model, with a Gaussian charge and a fitted dipole between layers of calculated permittivity, lined up at the far atoms. As a check, HSE06 relaxed each state again in a cell of twice the area, without that search. A layer's band edges are calculated apart, in the same functional on a k-mesh, and lined up by the potential at its inner atoms. They are the bulk material's, and lack a thin layer's confinement, though a monolayer's are those of the lone sheet. A crystal's have r²SCAN's shift from spin–orbit coupling, which nothing else has, and a glass's lie in the tails of its bands. No energy has vibrations or temperature.", "known_errors": "Against 10 measured levels of dangling bonds at Si and SiC under SiO₂, HSE06 was 0.58 eV off on average (28% of the gap). That failed our check, as it did no better between like cases than predicting no change. On Si its +1/0 levels were on average 0.31 eV too low (28%), and its 0/−1 levels 0.13 eV too high (12%). On SiC those of a C adatom over a second-layer C, which may not be the measured centre, were 2.01 eV too high (62%). Against 46 measured levels of main-group defects in bulk crystals, placed in the middle of such stacks' channels, HSE06 gave a value for 43, and was 0.13 eV off on average (7% of the gap). That missed our marks, but beat predicting no change between like cases. Against 24 measured levels of transition metals placed likewise, HSE06 was 0.18 eV off on average (13% of the gap). That passed our check. Against 9 measured levels in insulators, which are less surely assigned, HSE06 gave a value for 7, and was 0.54 eV off on average (8% of the insulator's calculated gap), mostly too low. That missed our marks, but beat predicting no change between like cases. Against 36 measured valence offsets at insulators, HSE06 was 0.73 eV off on average (36% of their size), mostly too low. That missed our marks, but beat predicting no change between like cases. HSE06's isotropic hyperfine couplings were a median of 22% from 9 measured ones. That missed our marks, but beat predicting no change between like cases. This stack's HSE06 barrier for holes from amorphous InGaZnO₄ into amorphous SiO₂, as a mean over its interfaces, is 0.48 eV (30%) under one laboratory's measurement. A 4×4 k-mesh moved r²SCAN's formation energies of seven defects by up to 0.03 eV (about 1%) in a stack on Si that is 12 Å wide, and a Si vacancy's by 0.18 eV (about 5%) in one of 11 Å. The search for forms had one round unless the method says two, and it can miss a lower one, above all in a glass. After one round, a harder search put some charge over 0.1 eV lower in r²SCAN in 18 of 70 random defects, by 0.55 eV on average (19% of those formation energies) and up to 1.3. After two, a third round did so in 8 of 50 others, by 0.47 eV on average (23% of those formation energies) and up to 1.0. A state with fewer than two unpaired electrons had our DFT code's light search for lower electronic states, and its standard one lowered none of 180 such states. In 139 defects, VASP's r²SCAN levels on the same structures differed by 0.02 eV on average (0.8% of the first layer's HSE06 gap).", "notes": ["None of the other charges that were tried gave HSE06 a deep level in that range. This cell can't show a shallow level.", "The defect may have further levels in its own layer's wider gap, since a charge whose orbital lies in the bands of amorphous InGaZnO₄ can't be kept on it here."], "conventions": "Edges, levels and orbitals count from each functional's own valence edge of amorphous InGaZnO₄, where that layer comes nearest to the defect. A formation energy has the Fermi level there, and exchanges atoms with tetragonal In and Si. A solid element has its r²SCAN structure, a dense k-mesh, and no spin unless it's Cr, Mn, Fe, Co or Ni. A hybrid's energy for a metal is a doubtful zero, as the program often warned there of an unstable state, and its search lowered Co and Ni by 0.1 to 0.3 eV an atom. Atoms keep their numbers in the clean stack. The near atoms' places count from the defect's centre, with z across the layers. Each is at its periodic image nearest that, so a bond may cross the cell's edge. An IAO charge is an atom's charge in our DFT code's intrinsic atomic orbitals.", "the_site_in_the_clean_stack_in_HSE06": {"atoms": [{"atom": "Si174", "bonds_angstrom": ["O 1.599", "O 1.600", "O 1.616", "O 1.627"], "bond_angles_degrees": [103.4, 105.1, 105.2, 105.8, 117.9, 120.3], "iao_charge": 1.83}]}, "band_edges_eV": {"HSE06": {"amorphous InGaZnO₄": {"valence": 0.0, "conduction": 2.62}, "amorphous SiO₂": {"valence": -1.38, "conduction": 6.09}}, "HISS": {"amorphous InGaZnO₄": {"valence": 0.0, "conduction": 3.55}, "amorphous SiO₂": {"valence": -1.54, "conduction": 7.0}}, "TASK": {"amorphous InGaZnO₄": {"valence": 0.0, "conduction": 2.47}, "amorphous SiO₂": {"valence": -1.6, "conduction": 6.89}}, "r²SCAN": {"amorphous InGaZnO₄": {"valence": 0.0, "conduction": 1.51}, "amorphous SiO₂": {"valence": -1.36, "conduction": 5.0}}}, "lowest held charges as the Fermi level rises through the gap of amorphous InGaZnO₄": {"HSE06": ["−1"], "HISS": ["−1"], "TASK": ["−1"], "r²SCAN": ["−1"]}, "charge_states": [{"charge": "−1", "formation_energy_eV": {"HSE06": 8.04, "HISS": 8.76, "r²SCAN": 7.04}, "in_HSE06": {"net_spin_moment_mu_B": 0, "atoms": [{"atom": "In246", "bonds_angstrom": {"O205": 1.978, "O210": 1.984, "O243": 1.994, "O79": 2.029}, "bond_angles_degrees": [92.8, 93.6, 95.9, 115.6, 126.7, 135.2], "iao_charge": 1.36}], "new_bonds_angstrom": {"O79–In246": 2.03, "O205–In246": 1.98, "O210–In246": 1.98, "O243–In246": 1.99}, "largest_move_of_a_host_atom_angstrom": {"within 5 Å": 0.92, "beyond": 0.46}, "included_correction_for_periodic_images_eV": 0.1, "near_atoms_angstrom": {"In246": [0.0, 0.0, 0.0], "O205": [1.37, 1.4, -0.26], "O210": [0.25, -1.16, 1.59], "O243": [-1.94, 0.28, 0.35], "O79": [-0.19, -0.32, -1.99], "Si164": [1.27, -2.36, 1.67], "Si144": [-3.1, -0.7, 0.06], "O204": [1.6, -2.88, 0.14], "Si149": [1.4, 2.96, -0.48], "In24": [1.34, 0.01, -3.38], "In33": [-1.6, -1.48, -2.91], "O241": [-3.0, -1.76, -1.23], "O186": [-0.15, -3.29, -2.02], "O104": [0.97, 3.72, 0.88], "O98": [-2.6, 2.49, -1.65], "O90": [0.65, 3.62, -1.72], "O95": [2.57, -1.87, 2.53]}}, "change of HSE06's formation energy in a cell of twice the area, eV": -0.11, "higher_forms_without_the_electronic_search": {"r²SCAN": [{"eV_higher": 1.03, "net_spin_moment_mu_B": 0, "new_bonds_angstrom": {"O79–Si144": 1.72, "O79–In246": 2.13, "O205–In246": 2.03, "O210–In246": 2.0, "O243–In246": 1.98}, "broken_bonds_angstrom": {"In24–O79": 3.84}}]}}], "to_add_to_HSE06's_formation_energies_eV": {"with Si from amorphous SiO₂ that is in equilibrium with the element O": -8.58}, "charges_tried_and_not_held": {"HSE06": {"0": "the charge or a change of bonds went elsewhere in the stack"}, "r²SCAN": {"0": "a hole lay in the stack's own filled states, wholly or in part"}}, "agreement_of_the_functionals": {"formation_energies_of_one_sign": "1 of 1"}, "run_times": ["r²SCAN relaxation in our DFT code, 9 runs (245 atoms): 64 to 1,284 s each on 16 vCPUs (AMD EPYC, AMD EPYC 9755, Intel Xeon, Intel Xeon 6975P-C).", "search of the defect's forms with the learned potential PET-MAD, 2 runs (245 atoms): 360 to 371 s each on 16 vCPUs (AMD EPYC).", "r²SCAN single point with a search for lower states in our DFT code, 2 runs (245 atoms): 119 to 252 s each on 16 vCPUs (AMD EPYC, Intel Xeon).", "r²SCAN rough single points on the proposed forms in our DFT code, 2 runs (245 atoms): 115 to 132 s each on 16 vCPUs (AMD EPYC, Intel Xeon).", "relaxations with a learned potential, and not DFT, 2 runs (245 atoms): 8 to 10 s each on one shared H100.", "HSE06 relaxation in our DFT code, 2 runs (245 atoms): 499 to 958 s each on 16 vCPUs (AMD EPYC, Intel Xeon).", "HSE06 single point with a search for lower states in our DFT code (245 atoms): 36 s on one H200.", "HSE06 relaxation in our DFT code (245 atoms): 3,786 s on 32 vCPUs (AMD EPYC).", "HSE06 single point with a search for lower states in our DFT code (245 atoms): 698 s on 32 vCPUs (AMD EPYC).", "HISS single point with a search for lower states in our DFT code (245 atoms): 730 s on 32 vCPUs (AMD EPYC).", "HISS single point with a search for lower states in our DFT code (245 atoms): 61 s on one H200.", "TASK single point with a search for lower states in our DFT code, 2 runs (245 atoms): 170 to 186 s each on 16 vCPUs (AMD EPYC).", "HSE06 relaxation in our DFT code (490 atoms): 28 s on one H200.", "HSE06 relaxation in our DFT code (490 atoms): 44 s on one H100."]}